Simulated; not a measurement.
{"formula": "C12H18O2", "space_group": "P-1", "property": "Bader charges", "method": {"name": "r²SCAN+rVV10, with Bader's analysis of the density", "program": "our DFT code", "known_error": "In our tests on over 100 crystals, our DFT code's and VASP's mean charges of an element differed by 0.01 e in the median, and by about 0.3 e at most, in perchlorates, where our DFT code's match a calculation with all the electrons."}, "notes": ["Sites are numbered by element in the order of the structure's list, and are given only where an element's atoms differ by 0.05 e or more.", "A Bader charge is not an oxidation state: in a salt it's usually smaller, and in an alloy it also counts how the atoms share the space.", "Our own script averages the atoms' charges, and gives any maximum of the density on a bond between two like atoms of a non-metal or metalloid to those atoms.", "The remaining notes are on the crystal's structure and ground state.", "In a crystal of molecules, the gap in r²SCAN+rVV10 was typically 35 to 45% narrower than by G₀W₀ in our tests."], "structure": {"cell": {"a": 5.174, "b": 6.409, "c": 15.589, "alpha": 80.94, "beta": 86.18, "gamma": 71.06}, "sites": [["C", "2i", 0.0047, 0.0658, 0.3611], ["C", "2i", 0.01, 0.8951, 0.2225], ["C", "2i", 0.0464, 0.6872, 0.6805], ["C", "2i", 0.0585, 0.6238, 0.849], ["C", "2i", 0.1465, 0.8782, 0.3071], ["C", "2i", 0.152, 0.9638, 0.141], ["C", "2i", 0.2104, 0.6255, 0.763], ["C", "2i", 0.2063, 0.1857, 0.141], ["C", "2i", 0.2115, 0.5649, 0.6074], ["C", "2i", 0.2747, 0.9323, 0.5996], ["C", "2i", 0.3532, 0.243, 0.0571], ["C", "2i", 0.3873, 0.7084, 0.564], ["H", "2i", -0.0085, 0.5322, 0.1431], ["H", "2i", 0.0297, -0.0273, 0.0851], ["H", "2i", 0.0681, 0.5563, 0.5606], ["H", "2i", 0.147, 0.3466, 0.3048], ["H", "2i", 0.1425, 0.0419, 0.4149], ["H", "2i", 0.146, 0.7203, 0.3458], ["H", "2i", 0.2017, 0.6072, 0.9], ["H", "2i", 0.233, 0.2545, 0.0004], ["H", "2i", 0.2575, 0.0773, 0.5501], ["H", "2i", 0.3495, 0.8325, 0.1371], ["H", "2i", 0.3409, 0.1673, 0.1947], ["H", "2i", 0.3318, 0.3946, 0.632], ["H", "2i", 0.3588, 0.8704, 0.2937], ["H", "2i", 0.3728, 0.7311, 0.4933], ["H", "2i", 0.406, 0.9397, 0.6503], ["H", "2i", 0.3855, 0.4036, 0.0561], ["H", "2i", 0.3971, 0.3726, 0.4207], ["H", "2i", 0.4486, 0.8838, 0.9488], ["O", "2i", 0.2043, 0.1454, 0.7793], ["O", "2i", 0.4598, 0.568, 0.7605]], "relaxed_in": "r²SCAN+rVV10", "starting_structure": "a measured one from the Crystallography Open Database"}, "values": {"mean_charges_e": {"C": 0.17, "H": 0.02, "O": -1.21}, "charges_of_unlike_sites_e": {"C1": 0.05, "C2": 1.0, "C3": -0.02, "C4": -0.04, "C5": -0.03, "C6": -0.03, "C7": 1.0, "C8": 0.07, "C9": 0.01, "C10": 0.01, "C11": -0.01, "C12": 0.01, "H1": 0.06, "H2": 0.01, "H3": -0.02, "H4": 0.05, "H5": 0.01, "H6": 0.04, "H7": 0.03, "H8": 0.0, "H9": 0.0, "H10": 0.07, "H11": 0.04, "H12": 0.03, "H13": 0.05, "H14": -0.01, "H15": 0.02, "H16": 0.0, "H17": 0.0, "H18": 0.01}, "mean_basin_volumes_Å3": {"C": 7.8, "H": 6.3, "O": 16.8}}, "ground_state": {"method": "r²SCAN+rVV10", "program": "our DFT code", "energy_above_hull_meV_per_atom": 116, "magnetic_order": "none"}, "notes_on_the_results": {"notes": ["The remaining notes are on the crystal's structure and ground state.", "Its volume ends 10% smaller than in the measured structure from which it began. The calculation leaves out thermal and zero-point expansion."]}, "run_times": {"this_property": ["Our DFT code, r²SCAN+rVV10 single point with Bader charges (64 atoms, 84 k-points): 28 s on 16 vCPUs (AMD EPYC)."]}}